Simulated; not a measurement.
{"formula": "Na3AsS3", "space_group": "P2_13", "property": "point defect", "of": {"defect": "interstitial As"}, "method": {"name": "r²SCAN supercell at one k-point, searched from several starting structures in PBEsol, corrected for its size, and set against HSE06's band edges", "program": "VASP 6.6.1, with our DFT code for the band edges and the permittivity, and pydefect 0.10.1 for the correction"}, "notes": ["The remaining notes are on the crystal's structure and ground state.", "The gap in r²SCAN is typically 20 to 30% too narrow, by our tests."], "caution": "The crystal's structure or ground state is in some doubt; see the notes after the results.", "values": {"host_band_gap_eV": 3.43, "stable_charges": [3, 1, 0, -1], "further_charges_may_be_stable": true, "transition_levels": [{"charges": "+3/+1", "above_valence_band_eV": 0.15, "below_conduction_band_eV": 3.28}, {"charges": "+1/0", "above_valence_band_eV": 1.6, "below_conduction_band_eV": 1.83}, {"charges": "0/-1", "above_valence_band_eV": 2.42, "below_conduction_band_eV": 1.01}], "formation_energy_with_fermi_level_at_valence_band_top_eV": {"+3": -0.33, "+1": -0.02, "0": 1.59, "-1": 4.01}, "formation_energy_with_fermi_level_in_mid_gap_eV": 1.59, "growth_for_these_energies": {"favours_the_defect": "most", "chemical_potentials_from_elements_at_0_K_eV": {"As": 0.0}, "in_equilibrium_with": ["elemental As"]}, "opposite_growth": {"chemical_potentials_from_elements_at_0_K_eV": {"As": -0.98}, "in_equilibrium_with": ["solid Na₂S from the Materials Project", "solid Na₃AsS₄ (structure by analogy)"], "adds_to_formation_energy_eV": 0.98}, "unpaired_electrons": {"+3": 0, "+1": 0, "0": 1, "-1": 0}, "capture_of_a_carrier": {"charge_before": 1, "captures": "electron", "zero_phonon_line_eV": 1.83, "relaxation_energy_eV": null, "mean_phonon_energy_meV": null, "huang_rhys_factor": null, "classical_barrier_to_nonradiative_capture_eV": null, "emission_peak_if_radiative_eV": null, "emission_width_at_300_K_eV": null}}, "structure": {"cell": {"a": 8.533}, "sites": [["Na", "4a", 0.0814, 0.0814, 0.0814], ["Na", "4a", 0.3115, 0.3115, 0.3115], ["Na", "4a", 0.8183, 0.8183, 0.8183], ["As", "4a", 0.5278, 0.5278, 0.5278], ["S", "12b", 0.0016, 0.2245, 0.3948]], "relaxed_in": "r²SCAN", "starting_structure": "a measured one from the Crystallography Open Database"}, "ground_state": {"method": "r²SCAN", "program": "our DFT code", "energy_above_hull_meV_per_atom": 0, "magnetic_order": "none"}, "notes_on_the_results": {"notes": ["Charges from +3 to −1 were calculated, in a supercell of 56 atoms whose images lie 12.1 Å apart. There, at one mean-value k-point, away from Γ, VASP relaxed 33 defect structures with PBEsol, and then, with r²SCAN, the best at each charge that the defect held. A relaxation stops, often at its first step in the second functional, once it is predicted to gain under 4 meV more in the first or 8 meV in the second, and that gain is counted. One that runs out of steps may have up to 50 meV left. The size correction (after Kumagai and Oba) uses a static permittivity of 9.9.", "Aligned by the mean electrostatic potential, HSE06's valence-band top lies 0.34 eV below r²SCAN's, and its conduction-band bottom 0.21 eV above r²SCAN's, whose gap is 2.88 eV with the supercell's settings. Unless it is said below, a deep level stays put while those edges move, so its depth changes by that edge's shift.", "The level (+3/+1) takes more than one electron at once (negative U), and there the charge +2 lies 0.52 eV higher with its electron self-trapped (and its self-interaction taken out).", "At a charge of +3, it has 3 S at 2.25 to 2.32 Å, and one Na atom has moved 2.6 Å away from it. At a charge of +1, it has 2 S at 2.17 to 2.41 Å and 1 As at 2.44 Å, and one As atom has moved 1.4 Å away from it. At a charge of 0, with one unpaired electron and 58% of the atoms' spin on one As, it has 1 S at 2.15 Å and 1 As at 2.43 Å, and one As atom has moved 1.0 Å away from it. At a charge of −1, it has 1 S at 2.20 Å and 1 As at 2.41 Å, and one S atom has moved 1.3 Å away from it.", "At a charge of +1 the defect can capture an electron from the conduction-band bottom, which frees 1.83 eV. The energy that the atoms then give to phonons is uncertain, since before they move the captured carrier may lie partly in a band, so it isn't given, and nor is what follows from it. Any error in HSE06's gap passes into these energies. The electron is taken from its band's edge, though by this method it first traps itself in this crystal, by 0.75 eV, which would lower the zero-phonon line by as much.", "That near the valence-band top, and at so high a charge, (+3/+1) may not lie in the gap at all, given the error of the correction for the cell's size. The search stops at a charge of +3, though the defect has more electrons to lose. So a level may be missing, and the formation energy too high where the Fermi level is low. At charges of +3, +1 and −1, twelve of the structures began with this As exchanged with a nearby Na. Low-lying results were relaxed at neighbouring charges too. The promising ones were relaxed with r²SCAN too, and were to count only where they lay over 0.05 eV below the best other structure. In VASP's runs with r²SCAN, those led to a lower structure than the rest of the search did, by 0.50 eV at +3. At +3 this As has taken the place of one Na, and lies 0.63 Å from that site. So the defect is there really As on Na's site, with an interstitial Na 3.04 Å away. At +3 that Na has 4 S at 2.68 to 2.93 Å, 2 As at 2.78 to 3.04 Å and 2 Na at 2.97 Å. No barrier between the forms was calculated, so a higher one may persist, with other levels. Not every stable charge has that form, and a level between two forms holds only in equilibrium, since the atoms have to change places. The distortions that might trap a carrier at +3 were sought only on the As and the atoms nearest it, which needn't include the displaced Na. Once this As has the site of one Na, and that atom lies about 3.6 Å away or more, the two are taken as separate defects, and aren't counted here. Those may together cost less.", "Where this defect's charge is −1, an atom has left its site, or a carrier lies some way off, so the defect has no clear centre. The size correction's point charge is then put at whichever of several places, among the defect's parts, makes the correction largest. One point charge describes so extended a defect only roughly, so that energy and its levels are less sure.", "With the Fermi level at the valence-band top, the formation energy is 0.35 eV at a charge of +2. By these runs that charge is never stable.", "With the Fermi level less than 0.11 eV above the valence-band top its energy is below zero, so it would form until it had pushed the Fermi level back.", "The size correction reaches 2.0 eV, so the energy at a charge of +3 is less sure. The level (+3/+1) lies inside r²SCAN's own valence band, and would leave the gap if it moved with that edge to HSE06's. By this method, the last hole at a charge of +3 is bound hardly more deeply, if at all, than one that traps itself in the perfect crystal, which gains 0.67 eV with its self-interaction avoided. So it may belong or pass to the host, and that charge may not be stable. Each charge's spin was chosen at a k-point that splits degenerate levels, and in PBEsol unless another came close there, so a higher one may be the true one. Only its likeliest places were calculated, so a lower one may have been missed. Only the nearest neighbours are listed, so longer bonds may be left out. HSE06 often makes so wide a gap too narrow, by a few tenths of an eV or, in the widest, by over 2 eV, so levels may lie further from one edge or both than is given, and one just inside the true gap may be missed. The edges' error also passes into the formation energies of charged states, and of those with a shallow or localised carrier.", "Any figure here that rests on the energy at a charge of +2 may be only rough. The size correction takes the defect for one point charge, which fits at least one of its states there poorly.", "The remaining notes are on the crystal's structure and ground state.", "Learned potentials relaxed some other structures of this formula and put them higher, and DFT didn't calculate them, so one may still be lower."], "on_the_method": {"known_error": "This sort of defect wasn't checked systematically, but donors' levels deeper than 0.1 eV were 0.4 eV from measured ones on average, and anion vacancies' 0.6 eV; formation energies were 0.5 eV off for Schottky and Frenkel pairs, nearly all in halides, and a like calculation of neutral oxygen vacancies was 0.8 eV off."}}, "run_times": {"this_property": ["Our DFT code, r²SCAN single point (28 atoms, 3×3×3 k-mesh): 9 s on 4 vCPUs (Intel Xeon 6975P-C).", "Our DFT code, HSE06 single point with band energies (28 atoms, 3×3×3 k-mesh, bands at 2 k-points): 3.1 min on 16 vCPUs (Intel Xeon).", "Our DFT code, r²SCAN single point with band energies (28 atoms, 32 k-points, bands at 4 k-points): 14 s on 4 vCPUs (AMD EPYC).", "Our DFT code, r²SCAN DFPT Γ-point phonons, permittivity and Born charges with their ground state (28 atoms, 32 k-points, further k-points of its own for the field's response): 88 s on 16 vCPUs (AMD EPYC).", "pydefect, finite-size charge corrections, 49 runs: 2 to 4 s each on 4 vCPUs, summing to 2.5 min.", "Its runs, timed or not, include those on the perfect crystal, and any on an element, but not those behind its hull of competing phases."]}}